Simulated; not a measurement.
{"formula": "BaSnTeO6", "space_group": "P-31c", "property": "infrared spectrum", "method": {"name": "r²SCAN, from the harmonic vibrations at Γ and the Born charges", "program": "dft", "known_error": "In our tests of r²SCAN on 200 measured infrared and Raman lines of 41 crystals, half of the frequencies were within 1.6% and nine in ten within 7%, soft ones worst, but no intensity was compared with a measurement."}, "notes": ["By symmetry, the optical modes are 3A1g + 8Eg, seen in Raman spectra alone; 5A2u + 9Eu, seen in infrared spectra alone; and 4A1u + 5A2g, seen in neither.", "Only a few kinds of bond are examined in naming a mode's motion, so it may also stretch others.", "The lines are at their harmonic, transverse frequencies. Stability away from Γ wasn't calculated. Intensities are areas, averaged over directions and for a mole of the formula as it's written. A relative one has the largest as 100, and is null where symmetry forbids the line. Brackets give the direction of the field that is absorbed. Only the main shares of the kinetic energy are given.", "The values leave out spin–orbit coupling.", "The remaining notes are on the crystal's structure and ground state.", "The gap in r²SCAN is typically 20 to 30% too narrow, by our tests."], "structure": {"cell": {"a": 5.353, "c": 11.553}, "sites": [["Ba", "2b", 0, 0, 0], ["Sn", "2c", "1/3", "2/3", 0.25], ["Te", "2d", "2/3", "1/3", 0.25], ["O", "12i", 0.0185, 0.3924, 0.6536]], "relaxed_in": "r²SCAN", "starting_structure": "a calculated one from the Alexandria database"}, "values": {"infrared_active_lines": 14, "strongest_line_cm-1": 521, "its_intensity_km_per_mol": 2371, "total_intensity_km_per_mol": 5268, "highest_polar_longitudinal_frequency_cm-1": 692, "lines": [{"frequency_cm-1": 56, "symmetry": "Eg", "relative_intensity": null, "raman_active": true, "kinetic_energy": "Te 37%, Sn 35%, O 28%"}, {"frequency_cm-1": 76, "symmetry": "Eu (⊥ c)", "relative_intensity": 0, "raman_active": false, "kinetic_energy": "Ba 100%"}, {"frequency_cm-1": 88, "symmetry": "A2g", "relative_intensity": null, "raman_active": false, "kinetic_energy": "Sn 37%, Te 34%, O 29%"}, {"frequency_cm-1": 92, "symmetry": "Eu (⊥ c)", "relative_intensity": 6, "raman_active": false, "kinetic_energy": "Ba 71%"}, {"frequency_cm-1": 112, "symmetry": "A2u (∥ c)", "relative_intensity": 6, "raman_active": false, "kinetic_energy": "Ba 60%, O 25%"}, {"frequency_cm-1": 144, "symmetry": "A2g", "relative_intensity": null, "raman_active": false, "kinetic_energy": "Sn 53%, Te 37%"}, {"frequency_cm-1": 146, "symmetry": "A1u", "relative_intensity": null, "raman_active": false, "kinetic_energy": "Ba 99%"}, {"frequency_cm-1": 147, "symmetry": "A2u (∥ c)", "relative_intensity": 0, "raman_active": false, "kinetic_energy": "Sn 62%, Te 27%"}, {"frequency_cm-1": 188, "symmetry": "Eu (⊥ c)", "relative_intensity": 0, "raman_active": false, "kinetic_energy": "O 96%"}, {"frequency_cm-1": 197, "symmetry": "Eg", "relative_intensity": null, "raman_active": true, "kinetic_energy": "O 95%"}, {"frequency_cm-1": 255, "symmetry": "A2u (∥ c)", "relative_intensity": 0, "raman_active": false, "kinetic_energy": "O 81%"}, {"frequency_cm-1": 261, "symmetry": "A2g", "relative_intensity": null, "raman_active": false, "kinetic_energy": "O 88%"}, {"frequency_cm-1": 270, "symmetry": "A1u", "relative_intensity": null, "raman_active": false, "kinetic_energy": "O 100%"}, {"frequency_cm-1": 280, "symmetry": "Eu (⊥ c)", "relative_intensity": 27, "raman_active": false, "kinetic_energy": "O 47%, Sn 46%"}, {"frequency_cm-1": 281, "symmetry": "A1g", "relative_intensity": null, "raman_active": true, "kinetic_energy": "O 100%"}, {"frequency_cm-1": 283, "symmetry": "Eg", "relative_intensity": null, "raman_active": true, "kinetic_energy": "Sn 47%, O 45%"}, {"frequency_cm-1": 322, "symmetry": "Eu (⊥ c)", "relative_intensity": 11, "raman_active": false, "kinetic_energy": "O 49%, Te 40%"}, {"frequency_cm-1": 325, "symmetry": "Eg", "relative_intensity": null, "raman_active": true, "kinetic_energy": "O 52%, Te 39%"}, {"frequency_cm-1": 453, "symmetry": "Eu (⊥ c)", "relative_intensity": 19, "raman_active": false, "kinetic_energy": "O 96%", "motion": "stretches Sn–O"}, {"frequency_cm-1": 459, "symmetry": "Eg", "relative_intensity": null, "raman_active": true, "kinetic_energy": "O 97%", "motion": "stretches Sn–O"}, {"frequency_cm-1": 521, "symmetry": "Eu (⊥ c)", "relative_intensity": 100, "raman_active": false, "kinetic_energy": "O 88%", "motion": "stretches Sn–O and Te–O"}, {"frequency_cm-1": 526, "symmetry": "Eg", "relative_intensity": null, "raman_active": true, "kinetic_energy": "O 88%", "motion": "stretches Sn–O and Te–O"}, {"frequency_cm-1": 549, "symmetry": "A2u (∥ c)", "relative_intensity": 26, "raman_active": false, "kinetic_energy": "O 80%", "motion": "stretches Sn–O"}, {"frequency_cm-1": 556, "symmetry": "Eu (⊥ c)", "relative_intensity": 3, "raman_active": false, "kinetic_energy": "O 100%", "motion": "stretches Te–O"}, {"frequency_cm-1": 564, "symmetry": "Eg", "relative_intensity": null, "raman_active": true, "kinetic_energy": "O 100%", "motion": "stretches Te–O"}, {"frequency_cm-1": 581, "symmetry": "A2g", "relative_intensity": null, "raman_active": false, "kinetic_energy": "O 93%", "motion": "stretches Sn–O"}, {"frequency_cm-1": 622, "symmetry": "A2u (∥ c)", "relative_intensity": 17, "raman_active": false, "kinetic_energy": "O 88%", "motion": "stretches Te–O"}, {"frequency_cm-1": 626, "symmetry": "A1g", "relative_intensity": null, "raman_active": true, "kinetic_energy": "O 100%", "motion": "stretches Sn–O"}, {"frequency_cm-1": 627, "symmetry": "A1u", "relative_intensity": null, "raman_active": false, "kinetic_energy": "O 100%", "motion": "stretches Sn–O"}, {"frequency_cm-1": 651, "symmetry": "Eu (⊥ c)", "relative_intensity": 8, "raman_active": false, "kinetic_energy": "O 96%", "motion": "stretches Te–O"}, {"frequency_cm-1": 656, "symmetry": "Eg", "relative_intensity": null, "raman_active": true, "kinetic_energy": "O 96%", "motion": "stretches Te–O"}, {"frequency_cm-1": 681, "symmetry": "A1g", "relative_intensity": null, "raman_active": true, "kinetic_energy": "O 100%", "motion": "stretches Te–O"}, {"frequency_cm-1": 682, "symmetry": "A1u", "relative_intensity": null, "raman_active": false, "kinetic_energy": "O 100%", "motion": "stretches Te–O"}, {"frequency_cm-1": 691, "symmetry": "A2g", "relative_intensity": null, "raman_active": false, "kinetic_energy": "O 80%, Te 17%", "motion": "stretches Te–O"}]}, "ground_state": {"method": "r²SCAN", "program": "dft", "energy_above_hull_meV_per_atom": 0, "magnetic_order": "none"}, "notes_on_the_results": {"notes": ["The Born charges, as means over directions and each element's atoms, are 2.84 for Ba, 3.74 for Sn, 4.67 for Te and −1.88 for O. A line's dipole needn't follow from the mean Born charges, since their principal values run from 2.37 to 4.42 for Sn, from 3.41 to 5.31 for Te and from −2.51 to −1.14 for O."]}, "run_times": {"this_property": ["r²SCAN DFPT Γ-point phonons, permittivity and Born charges with their ground state (18 atoms, 48 k-points, further k-points of its own for the field's response): 37 s on 16 vCPUs (Intel Xeon)."]}}